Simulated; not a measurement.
{"formula": "C13H9NO2", "space_group": "P2_1", "property": "Bader charges", "method": {"name": "r²SCAN+rVV10, with Bader's analysis of the density", "program": "our DFT code", "known_error": "In our tests on over 100 crystals, our DFT code's and VASP's mean charges of an element differed by 0.01 e in the median, and by about 0.3 e at most, in perchlorates, where our DFT code's match a calculation with all the electrons."}, "notes": ["Sites are numbered by element in the order of the structure's list, and are given only where an element's atoms differ by 0.05 e or more.", "A Bader charge is not an oxidation state: in a salt it's usually smaller, and in an alloy it also counts how the atoms share the space.", "Our own script averages the atoms' charges, and gives any maximum of the density on a bond between two like atoms of a non-metal or metalloid to those atoms.", "The remaining notes are on the crystal's structure and ground state.", "In a crystal of molecules, the gap in r²SCAN+rVV10 was typically 35 to 45% narrower than by G₀W₀ in our tests."], "values": {"mean_charges_e": {"C": 0.18, "H": 0.16, "O": -1.21, "N": -1.31}, "charges_of_unlike_sites_e": {"C1": 0.0, "C2": -0.03, "C3": 0.48, "C4": -0.01, "C5": 0.46, "C6": -0.02, "C7": 0.98, "C8": -0.01, "C9": -0.03, "C10": 0.01, "C11": 0.51, "C12": -0.02, "C13": -0.02, "H1": 0.07, "H2": 0.07, "H3": 0.08, "H4": 0.06, "H5": 0.1, "H6": 0.49, "H7": 0.08, "H8": 0.46, "H9": 0.06}, "mean_basin_volumes_Å3": {"C": 9.9, "H": 5.8, "O": 15.8, "N": 16.5}}, "structure": {"cell": {"a": 7.941, "b": 4.698, "c": 12.836, "beta": 103.03}, "sites": [["C", "2a", 0.0289, 0, 0.1858], ["C", "2a", 0.0109, 0.7187, 0.891], ["C", "2a", 0.0795, 0.5828, 0.3431], ["C", "2a", 0.0972, 0.3808, 0.4243], ["C", "2a", 0.105, 0.4082, 0.7668], ["C", "2a", 0.1737, 0.8304, 0.921], ["C", "2a", 0.1979, 0.8726, 0.2145], ["C", "2a", 0.2176, 0.6507, 0.2965], ["C", "2a", 0.2536, 0.241, 0.4575], ["C", "2a", 0.2711, 0.5157, 0.7961], ["C", "2a", 0.3084, 0.7266, 0.8752], ["C", "2a", 0.3736, 0.5038, 0.3308], ["C", "2a", 0.3918, 0.2996, 0.4099], ["H", "2a", 0.0123, 0.8329, 0.5414], ["H", "2a", 0.0916, 0.2992, 0.0737], ["H", "2a", 0.2038, 0.9934, 0.9819], ["H", "2a", 0.2684, 0.0839, 0.5207], ["H", "2a", 0.372, 0.4357, 0.7595], ["H", "2a", 0.4336, 0.2542, 0.1235], ["H", "2a", 0.4786, 0.5544, 0.2927], ["H", "2a", 0.4893, 1.0096, 0.9536], ["H", "2a", 0.5121, 0.1842, 0.4354], ["O", "2a", 0.0783, 0.2075, 0.6878], ["O", "2a", 0.3199, 0.9409, 0.1738], ["N", "2a", 0.4715, 0.8264, 0.911]], "relaxed_in": "r²SCAN+rVV10", "starting_structure": "a measured one from the Crystallography Open Database"}, "ground_state": {"method": "r²SCAN+rVV10", "program": "our DFT code", "energy_above_hull_meV_per_atom": 192, "magnetic_order": "none"}, "notes_on_the_results": {"notes": ["The remaining notes are on the crystal's structure and ground state.", "Its volume ends 6% smaller than in the measured structure from which it began. The calculation leaves out thermal and zero-point expansion."]}, "run_times": {"this_property": ["Our DFT code, r²SCAN+rVV10 single point with Bader charges (50 atoms, 80 k-points): 26 s on 16 vCPUs (AMD EPYC)."]}}